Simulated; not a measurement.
{"formula": "CaLa3Zn4", "space_group": "P4/mmm", "property": "orbital make-up of the electronic states", "method": {"name": "r²SCAN, with Löwdin's projections of the states", "program": "our DFT code", "known_error": "In our tests on 61 crystals, our DFT code and VASP agreed within 0.05 eV on a centre and 1 point on a share nine times in ten, but another choice of orbitals often changes a share by 10 to 60% of itself, and typically moves a centre by 0.1 eV, or by 0.3 for an early metal's d and 0.7 for a metal's p."}, "notes": ["Our DFT code projects the states on free atoms' orbitals, made orthogonal by Löwdin's method, and our own script averages over energy, so counts and shares are approximate.", "A shell's centre is the mean energy of the middle 80% of its filled states, over all its element's atoms, and its marks are the means around their 10% and 90% points. Its count includes its share of the bonds, so a formally empty shell has one too.", "In our tests against measurement (in arXiv:1505.05245 and arXiv:2007.11150), r²SCAN put the d states of Zn and Cd 1.6 to 3.2 eV too high.", "Energies are from the Fermi level, and states are counted down to −12 eV, or −17 for La 5d and Zn 3d. A shell may have gaps between its marks, so its centre is a mean and needn't be a level. Weight in a distant band can pull a mark far out, and the centre too.", "Densities of states are of both spins, and are converged to about 5%, except beside narrow peaks and in dips. Those at the Fermi level are averaged over about 0.1 eV, so beside a steep edge they take in its tail.", "The rest of the states lies in shells that aren't named, such as most elements' outer s, or in no orbital, as between the atoms. Most metals' empty p shells aren't projected on, so their neighbours' counts and shares take in part of that weight.", "The empty d shell of Ca is projected on for the shares, and not for the counts.", "The d shells of Ca and La are wide enough to take in part of the neighbours' states, so their weight in the filled states and at the Fermi level can be too high.", "The f shell of La is empty in the free atom, so its count is mixed in from other states, and its weight in the filled states and at the Fermi level depends much on the projection."], "caution": "The crystal's structure or ground state is in some doubt; see the notes after the results.", "values": {"filled_shells": {"La 5d": {"electrons_per_atom": 2.8, "centre_eV": -1.62, "lower_mark_eV": -4.3, "upper_mark_eV": -0.3}, "La 4f": {"electrons_per_atom": 0.2, "centre_eV": -0.91, "lower_mark_eV": -3.8, "upper_mark_eV": -0.1}, "Zn 3d": {"electrons_per_atom": 10.0, "centre_eV": -7.22, "lower_mark_eV": -7.3, "upper_mark_eV": -7.1}}, "states_at_the_fermi_level_per_eV_per_atom": 0.68, "mean_states_per_eV_per_atom_in_ranges_from_the_fermi_level": {"−1.5 to 0 eV": 0.75, "−0.3 to 0 eV": 0.68, "0 to 0.3 eV": 0.97, "0 to 1.5 eV": 0.84}, "shares_at_the_fermi_level_percent": {"La 5d": 59, "Ca 3d": 8, "La 4f": 7, "Zn 3d": 1, "the rest": 25}, "states_at_the_fermi_level_per_eV_per_atom_of_its_element": {"Ca 3d": 0.42, "La 5d": 1.08, "La 4f": 0.12, "Zn 3d": 0.012}}, "structure": {"cell": {"a": 5.285, "c": 7.459}, "sites": [["Ca", "1a", 0, 0, 0], ["La", "1b", 0, 0, 0.5], ["La", "1c", 0.5, 0.5, 0], ["La", "1d", 0.5, 0.5, 0.5], ["Zn", "4i", 0, 0.5, 0.2451]], "relaxed_in": "r²SCAN", "starting_structure": "a calculated one from the Alexandria database"}, "ground_state": {"method": "r²SCAN", "program": "our DFT code", "energy_above_hull_meV_per_atom": 11, "magnetic_order": "ferromagnetic", "kind_of_order_is_decided_in_this_method": false}, "notes_on_the_results": {"notes": ["Within 1.5 eV of the Fermi level the density of states, per eV and atom and averaged over about 0.1 eV, is highest (1.73) at the upper end of that range. Within 1.5 eV of the Fermi level it is lowest (0.34) at +0.70 eV.", "The remaining notes are on the crystal's structure and ground state.", "The magnetic order is undecided, since a rougher run with opposed spins, which are slight within the atomic spheres, ended near or below parallel spins and wasn't followed up. DFT often gives a metal weak moments that the real one lacks, so this one's may not be real."]}, "run_times": {"this_property": ["Our DFT code, r²SCAN single point with density of states, 4 runs (8 atoms, 1,521-point k-mesh for the density of states, spin-polarised): from 34 s (245 k-points) to 65 s (700 k-points) on 16 vCPUs (AMD EPYC), summing to 3.1 min.", "Of these, the runs added for the analysis of the shells (methods run: r²SCAN) used 23 vCPU-minutes.", "Of these, the runs added for the analysis of the Fermi level (methods run: r²SCAN) used 27 vCPU-minutes.", "A calculation may also rest on runs that weren't added for it."]}}